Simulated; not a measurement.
{"formula": "C13H20O3", "space_group": "P-1", "property": "refractive index and optical absorption", "method": {"name": "r²SCAN+rVV10 by independent particles, moved to HSE06's gap, without excitons, local fields, phonons or spin–orbit coupling", "program": "dft", "known_error": "In our tests on three crystals of molecules or rare-gas atoms the refractive index was 6 to 9% too high, partly because their relaxed cells are denser than the measured ones."}, "notes": ["Local fields, which are strong in a molecule or a molecular ion, would lower the index most along its bonds, and can halve the birefringence, though they hardly changed a carbonate's.", "The onsets rest on HSE06's gap, which is too narrow in such crystals, and leave out excitons, which lower a real edge and so take back much of that error, or reverse it. In our two tests, that gap lay 0.3 and 0.4 eV above the measured edge of absorption.", "Coordinates of k are in the reciprocal axes of the conventional cell.", "The remaining notes are on the crystal's structure and ground state.", "In a crystal of molecules, the gap in r²SCAN+rVV10 was typically 35 to 45% narrower than by G₀W₀ in our tests."], "caution": "Some of these results are doubtful; see the notes after them.", "values": {"refractive_index_at_long_wavelengths": 1.62, "electronic_permittivity": 2.64, "refractive_index_at_589_nm": 1.64, "refractive_index_at_589_nm_by_polarisation": {"at 26° from a": 1.59, "at 22° from b": 1.62, "at 28° from c": 1.7}, "birefringence_at_long_wavelengths": 0.098, "birefringence_at_589_nm": 0.105, "abbe_number": 60, "onset_of_direct_absorption_at_1_per_μm_eV": 5.18, "onset_above_band_gap_eV": 0.07, "onset_of_direct_absorption_at_10_per_μm_eV": 6.13, "direct_absorption_at_589_nm_per_μm": 0, "efficiency_of_an_ideal_solar_cell_0.5_μm_thick_by_direct_absorption_percent": 0.0}, "structure": {"cell": {"a": 5.889, "b": 9.604, "c": 10.702, "alpha": 108.33, "beta": 103.81, "gamma": 91.85}, "sites": [["C", "2i", 0.0104, 0.0633, 0.3686], ["C", "2i", 0.0424, 0.6743, 0.1201], ["C", "2i", 0.0653, 0.0964, 0.7236], ["C", "2i", 0.1044, 0.1531, 0.294], ["C", "2i", 0.136, 0.8277, 0.2218], ["C", "2i", 0.1885, 0.3125, 0.3784], ["C", "2i", 0.2273, 0.925, 0.1519], ["C", "2i", 0.2747, 0.4029, 0.3037], ["C", "2i", 0.3119, 0.0848, 0.2379], ["C", "2i", 0.3316, 0.8136, 0.3396], ["C", "2i", 0.4011, 0.1725, 0.16], ["C", "2i", 0.4335, 0.5791, 0.8318], ["C", "2i", 0.4796, 0.3336, 0.2478], ["H", "2i", 0.0342, 0.846, 0.795], ["H", "2i", 0.0349, 0.3921, 0.8311], ["H", "2i", 0.0919, 0.3199, 0.9674], ["H", "2i", 0.1298, 0.1626, 0.6697], ["H", "2i", 0.1369, 0.886, 0.5969], ["H", "2i", 0.1462, 0.0692, 0.4603], ["H", "2i", 0.1297, 0.4028, 0.2177], ["H", "2i", 0.183, 0.6185, 0.082], ["H", "2i", 0.2113, 0.1004, 0.811], ["H", "2i", 0.2578, 0.7515, 0.3934], ["H", "2i", 0.2608, 0.1666, 0.07], ["H", "2i", 0.2733, 0.5627, 0.5863], ["H", "2i", 0.2923, 0.6322, 0.8716], ["H", "2i", 0.3334, 0.5164, 0.3714], ["H", "2i", 0.3667, 0.4662, 0.7651], ["H", "2i", 0.4137, 0.9202, 0.4138], ["H", "2i", 0.454, 0.0873, 0.3263], ["H", "2i", 0.4269, 0.425, 0.0819], ["H", "2i", 0.4696, 0.7545, 0.3015], ["H", "2i", 0.4523, 0.8758, 0.877], ["O", "2i", 0.1961, 0.362, 0.4996], ["O", "2i", 0.2201, 0.8794, 0.0311], ["O", "2i", 0.3316, 0.6661, 0.6399]], "relaxed_in": "r²SCAN+rVV10", "starting_structure": "a measured one from the Crystallography Open Database"}, "ground_state": {"method": "r²SCAN+rVV10", "program": "dft", "energy_above_hull_meV_per_atom": 110, "magnetic_order": "none"}, "notes_on_the_results": {"notes": ["Every transition is moved up by 1.33 eV, which makes the least direct gap 5.17 eV, as in HSE06. The band gap in HSE06 is 5.11 eV, and without phonons nothing is absorbed between the two.", "The transition across r²SCAN+rVV10's least direct gap, at a point near k = (0.22, −0.1, 0.13), is weak: its Kane energy 2|p|²/m is 0.04 eV, as a mean over polarisations. No transition at that point up to 3.0 eV higher has a mean Kane energy of 1 eV.", "Some polarisation reaches 1 per μm at 5.17 eV, but from 5.56 to 5.75 eV none does, and only at 6.11 eV do they all. The first polarisation lies at 39° from b and the last at 50° from c, 85° apart. In between, the strongest absorption falls back to 0.40 per μm, at 5.60 eV.", "Up to 12 eV, the mean ε₂, smoothed by 0.1 eV, has 5 peaks, of which the lowest in energy and the most prominent are 0.22 at 5.3 eV, 0.46 at 6.2 eV, 0.90 at 7.2 eV and 1.6 at 9.0 eV.", "A weaker band lies below the main absorption, and the onset at 1 per μm may be either's.", "The remaining notes are on the crystal's structure and ground state.", "Its volume ends 8% smaller than in the measured structure from which it began. The calculation leaves out thermal and zero-point expansion."]}, "run_times": {"this_property": ["HSE06 single point with band energies (72 atoms, 12 k-points, bands at 5 k-points): 29 s on 16 vCPUs (AMD EPYC).", "r²SCAN+rVV10 single point with independent-particle optics (72 atoms, 45 k-points, 241 bands, k·p interpolation between the k-points): 56 s on 16 vCPUs (AMD EPYC).", "r²SCAN+rVV10 single point with independent-particle optics (72 atoms, 45 k-points, 1 k-point for the optics, 101 empty bands): 32 s on 16 vCPUs (AMD EPYC).", "Together these used 31 vCPU-minutes."]}}